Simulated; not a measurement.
{"formula": "Y3GaS", "space_group": "P2_1/m", "property": "magnetic ground state among collinear orders", "method": {"name": "r²SCAN+rVV10", "program": "dft", "known_error": "On metals with no moment on V to Ni or in an f shell in our tests, it told rightly whether a magnet has a net moment or is an antiferromagnet in 4 of 7, gave moments to 7 of 18 that have no magnetic order, and made weak magnets' moments several times too large. Its competing phases and elements may have used any of our builds. Put on one zero, their energies agreed within 0.13 meV per atom in nine of ten, but about one magnetic run in fifty ended in another state."}, "notes": ["The moments are spins alone, and a site's is that within a sphere whose radius is about 0.4 of its atom's shortest bond.", "A label such as Y2 counts that element's sites, in the structure's order."], "caution": "Some of these results are doubtful; see the notes after them.", "values": {"magnetic_order": "antiferromagnetic", "kind_of_order_is_decided_in_this_method": false, "net_moment_μB_per_formula_unit": 0.0, "site_moments_μB": {"Y2": [0.17, -0.17], "Y3": [0.04, -0.04]}, "list_of_orders": [{"order": "parallel spins (0.1 μB on Y)", "energy_meV_per_magnetic_atom": 0}, {"order": "the ground state's order (spins opposed in none of the Y2–Y2 pairs at 5.30 Å and all at 8.33 Å)", "energy_meV_per_magnetic_atom": 0.8}, {"order": "spins opposed in all of the Y2–Y2 pairs at 5.30 Å and all at 8.33 Å", "energy_meV_per_magnetic_atom": 2.1}, {"order": "no moments", "energy_meV_per_magnetic_atom": 60}]}, "structure": {"cell": {"a": 7.917, "b": 3.911, "c": 8.326, "beta": 98.66}, "sites": [["Y", "2e", 0.0802, 0.25, 0.3172], ["Y", "2e", 0.3052, 0.25, 0.9704], ["Y", "2e", 0.612, 0.25, 0.371], ["Ga", "2e", 0.6528, 0.25, 0.7528], ["S", "2e", 0.151, 0.25, 0.6497]], "relaxed_in": "r²SCAN+rVV10", "starting_structure": "a calculated one from the Alexandria database"}, "ground_state": {"method": "r²SCAN+rVV10", "program": "dft", "energy_above_hull_meV_per_atom": 64}, "notes_on_the_results": {"notes": ["By their coarse meshes of k-points, the list's energies can be several meV off.", "Another structure of this formula, one built by analogy with a form of Zr₃GaS, in space group Cmcm, lies 54 meV per atom below the crystal.", "The magnetic order is undecided, since the lowest states are too close to rank with confidence. One of them has a net moment of 0.7 μB per formula unit, and the values are for another. Spins are parallel out to 7.92 Å, and opposed in all of the Y2–Y2 pairs at 8.33 Å and in all at 8.78 Å. The spins form alternating (001) layers, 8.2 Å apart. Only some starts reach its moments, and DFT often gives such a metal moments that the real one lacks, so this one's may not be real.", "This is the lowest state found from 11 collinear starts. The list's distances and energies, per magnetic atom, are from rougher runs with fewer k-points, on the structure relaxed from parallel spins. With the two compared states relaxed and with the full k-points, this state lies 1.2 meV per magnetic atom below parallel spins. The atoms that count as magnetic here are 1/3 of the Y."]}}